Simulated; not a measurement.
{"formula": "CaN2", "space_group": "I4/mmm", "property": "surface energy and work function", "of": {"face": "(1 1 0)", "termination": "CaN2, with CaN2 at 2.55 Å beneath it as cut"}, "method": {"name": "r²SCAN on a slab", "program": "dft", "known_error": "In our r²SCAN tests on four faces of Fe and Ni, work functions were 0.25 to 1.0 eV too low, and Fe's mean surface energy matched measurement; other magnets' are untested."}, "notes": ["The slab was started in the crystal's magnetic order, and no other was tried at the face.", "The surface stress is rough: in our test on one face of a metal, it went from 0.8 to 1.9 N/m with the mesh and the thickness.", "The cut breaks 26.3 Ca–N (2.62 Å) bonds per nm², for the two new faces together.", "The slab is bare and stoichiometric. A learned potential (PET-OMat) chose its cut and starting positions, from which r²SCAN relaxed it. A reconstruction may have been missed, and no other thickness was tried."], "caution": "The crystal's structure or ground state is in some doubt; see the notes after the results.", "values": {"surface_energy_J_per_m2": 0.47, "work_function_eV": 2.13, "tensile_surface_stress_averaged_over_directions_N_per_m": 1.1, "outer_atoms_move_out_from_slab_middle_A": {"Ca": -0.1, "N": 0.02}}, "structure": {"cell": {"a": 3.603, "c": 5.96}, "sites": [["Ca", "2a", 0, 0, 0], ["N", "4e", 0, 0, 0.3943]], "relaxed_in": "r²SCAN", "starting_structure": "a calculated one from the Materials Project", "slab": {"atoms": 30, "thickness_A": 12.7, "surface_cell": {"a": 5.1, "b": 5.96, "gamma": 90.0}}}, "ground_state": {"method": "r²SCAN", "program": "dft", "energy_above_hull_meV_per_atom": 0, "magnetic_order": "antiferromagnetic"}, "notes_on_the_results": {"notes": ["The remaining notes are on the crystal's structure and ground state.", "Only some starts reach its moments, and DFT often gives such a metal moments that the real one lacks, so this one's may not be real.", "The ground state's bands, in r²SCAN, touch or overlap only slightly, and that functional can close a real gap."]}, "run_times": {"this_property": ["The learned potential PET-OMat, first guess at the structure, which DFT may not use (6 atoms): 7 s on 4 vCPUs (AMD EPYC).", "The learned potential PET-OMat, screening and relaxations of candidate slabs, 3 runs (at most 96 atoms): from 37 s (1 face) to 4.3 min (13 faces) on 16 vCPUs (AMD EPYC), summing to 6.3 min.", "r²SCAN relaxation in a fixed cell, 3 runs (spin-polarised, cell with vacuum): from 15 s (12 atoms, 100 k-points, 5 steps) to 80 s (24 atoms, 60 k-points, 6 steps) on 16 vCPUs (AMD EPYC), summing to 2.1 min.", "r²SCAN single point, 6 runs (spin-polarised): from 8 s (6 atoms, 2,475 k-points) to 92 s (24 atoms, 120 k-points, cell with vacuum) on 16 vCPUs (AMD EPYC), summing to 3.2 min.", "r²SCAN single point with band energies (12 atoms, 225 k-points, bands at 23 k-points, spin-polarised, cell with vacuum): 18 s on 16 vCPUs (AMD EPYC).", "Together these used 3.2 vCPU-hours.", "These runs were for 3 cuts of its faces together."]}}